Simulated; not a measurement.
{"formula": "C6H18N2O6S2Zn", "space_group": "C2/c", "property": "surface energy and band edges", "of": {"face": "(2 0 -1)", "terminations": ["H, with H (out of CH3) at 0.33 Å, Zn at 0.70 Å, CH2 (out of CH3) at 1.02 Å, N at 1.21 Å and H at 1.52 Å beneath it as cut", "H, with H (out of CH3) at 0.33 Å, CH2 (out of CH3) at 1.02 Å, N at 1.21 Å and H at 1.52 Å beneath it as cut"]}, "method": {"name": "r²SCAN+rVV10 on a slab", "program": "dft"}, "notes": ["The cut isn't flat, but goes round some atoms.", "The cut breaks 2.2 Zn–O (1.93 to 1.96 Å) bonds per nm², besides 2.2 H···O (1.72 Å) hydrogen bonds, for the two new faces together.", "The slab's two sides differ, so its energy and stress are their means, and any pair of numbers is in the order of the terminations.", "The slab is bare and stoichiometric. A learned potential (PET-OMat) chose its cut.", "The remaining notes are on the crystal's structure and ground state.", "The gap in r²SCAN+rVV10 is typically 20 to 30% too narrow, by our tests."], "caution": "Some of these results are doubtful; see the notes after them.", "structure": {"cell": {"a": 20.112, "b": 8.481, "c": 8.037, "beta": 107.83}, "sites": [["N", "8f", 0.0903, 0.1403, 0.0031], ["H", "8f", 0.0474, 0.1986, 0.019], ["H", "8f", 0.0856, 0.1418, 0.8703], ["H", "8f", 0.0901, 0.0247, 0.0461], ["H", "8f", 0.1319, 0.1773, 0.3422], ["H", "8f", 0.1459, 0.3487, 0.0888], ["H", "8f", 0.1959, 0.0516, 0.3071], ["H", "8f", 0.1961, 0.1925, 0.0444], ["H", "8f", 0.2113, 0.3985, 0.413], ["H", "8f", 0.2245, 0.2027, 0.6532], ["Zn", "4e", 0, 0.4728, 0.25], ["C", "8f", 0.1557, 0.2222, 0.1043], ["C", "8f", 0.1776, 0.174, 0.2951], ["C", "8f", 0.2341, 0.2818, 0.4077], ["O", "8f", 0.0182, 0.3339, 0.4545], ["O", "8f", 0.0849, 0.4206, 0.75], ["O", "8f", 0.0898, 0.1497, 0.6601], ["S", "8f", 0.0908, 0.3181, 0.5968]], "relaxed_in": "r²SCAN+rVV10", "starting_structure": "a measured one from the Crystallography Open Database", "slab": {"atoms": 210, "thickness_A": 21.4, "surface_cell": {"a": 8.48, "b": 11.58, "gamma": 111.5}}}, "values": {"mean_surface_energy_J_per_m2": null, "ionisation_energy_eV": null, "electron_affinity_eV": null}, "ground_state": {"method": "r²SCAN+rVV10", "program": "dft", "energy_above_hull_meV_per_atom": 134, "magnetic_order": "none"}, "notes_on_the_results": {"notes": ["As cut, the slab has an electric field inside, from a polar cut or from charge that passes between its sides, and it wasn't relaxed. Another termination of this face needn't have one. Such a field tilts a slab's levels, and makes its energy depend on its thickness. So its figures are unreliable, and none is given as a value.", "The remaining notes are on the crystal's structure and ground state.", "Its volume ends 5% smaller than in the measured structure from which it began. The calculation leaves out thermal and zero-point expansion."], "on_the_method": {"known_error": "None applies, since it gives no value."}}, "run_times": {"this_property": ["The learned potential PET-OMat, first guess at the structure, which DFT may not use (70 atoms): 33 s on 4 vCPUs (AMD EPYC).", "The learned potential PET-OMat, screening and relaxations of candidate slabs, 8 runs: from 11 s (at most 128 atoms) to 13 min (at most 200 atoms, 1 face) on 16 vCPUs, summing to 47 min.", "r²SCAN+rVV10 single point, 19 runs: from 9 s (70 atoms, 3×3×3 k-mesh) to 8.4 min (210 atoms, 25 k-points, cell with vacuum) on 16 vCPUs, summing to 42 min.", "r²SCAN+rVV10 relaxation in a fixed cell, 4 runs (cell with vacuum): from 43 s (140 atoms, 4 k-points, 12 steps) to 7.5 min (210 atoms, 20 k-points, 21 steps) on 16 vCPUs, summing to 11 min.", "HSE06 single point with band energies (70 atoms, 9 k-points, bands at 1 k-point): 21 s on 16 vCPUs (Intel Xeon).", "r²SCAN+rVV10 single point with band energies, 2 runs (70 atoms, bands at 1 k-point): 7 s (15 k-points) and 8 s (9 k-points) on 16 vCPUs (AMD EPYC).", "HSE06 single point (140 atoms, 6 k-points, cell with vacuum): 4.5 min on 16 vCPUs (AMD EPYC).", "Together these used 28 vCPU-hours.", "These runs were for 6 cuts of its faces together."]}}